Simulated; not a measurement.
{"formula": "Li4FeTeO6", "space_group": "C2", "property": "Bader charges", "method": {"name": "r²SCAN+U (U = 2.5 eV on Fe), with Bader's analysis of the density", "program": "our DFT code", "known_error": "In our tests on over 100 crystals, our DFT code's and VASP's mean charges of an element differed by 0.01 e in the median, and by about 0.3 e at most, in perchlorates, where our DFT code's match a calculation with all the electrons."}, "notes": ["A Bader charge is not an oxidation state: in a salt it's usually smaller, and in an alloy it also counts how the atoms share the space.", "Our own script averages the atoms' charges, and gives any maximum of the density on a bond between two like atoms of a non-metal or metalloid to those atoms.", "The values leave out spin–orbit coupling.", "The remaining notes are on the crystal's structure and ground state.", "In our tests on oxides, the gap in r²SCAN with a U missed measured ones by 0.5 eV on average, and was about as often too wide as too narrow.", "r²SCAN+U can choose the wrong magnetic order, or give one to a crystal that really has none."], "caution": "The crystal's structure or ground state is in some doubt; see the notes after the results.", "structure": {"cell": {"a": 5.258, "b": 8.999, "c": 5.153, "beta": 111.04}, "sites": [["Li", "2a", 0, 0, 0], ["Li", "2a", 0, 0.3272, 0], ["Li", "2a", 0, 0.6628, 0], ["Li", "2b", 0, 0.1625, 0.5], ["Fe", "2b", 0, 0.4949, 0.5], ["Te", "2b", 0, 0.8308, 0.5], ["O", "4c", 0.2278, 0.8305, 0.278], ["O", "4c", 0.2258, 0.6768, 0.7358], ["O", "4c", 0.2309, 0.9808, 0.7383]], "relaxed_in": "r²SCAN+U (U = 2.5 eV on Fe)", "starting_structure": "a calculated one from the Open Quantum Materials Database"}, "values": {"mean_charges_e": {"Li": 0.91, "Fe": 1.43, "Te": 3.37, "O": -1.4}, "mean_basin_volumes_Å3": {"Li": 3.1, "Fe": 9.3, "Te": 8.3, "O": 14.0}}, "ground_state": {"method": "r²SCAN+U", "program": "our DFT code", "energy_above_hull_meV_per_atom": 31, "magnetic_order": "ferromagnetic", "kind_of_order_is_decided_in_this_method": false}, "notes_on_the_results": {"notes": ["The remaining notes are on the crystal's structure and ground state.", "The magnetic order is undecided, since the lowest states are too close to rank with confidence.", "The gap depends on the order: in r²SCAN+U and on the same k-points, another state, with opposed spins and no net moment, has a gap that is 0.10 eV wider."]}, "run_times": {"this_property": ["Our DFT code, r²SCAN+U single point with Bader charges (12 atoms, 392 k-points, spin-polarised): 77 s on 16 vCPUs (Intel Xeon)."]}}